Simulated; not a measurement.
{"material": "amorphous SiO₂/largely crystalline HfO₂ with an oxide layer of 75% Li and 25% Na", "family": "dipole layers between amorphous silica and largely crystalline hafnia", "design": {"dopant": "Li", "codopant": "Na", "share": 25}, "added_cations_1e14_per_cm2": {"Li": 5.44, "Na": 1.81}, "method": "Learned potentials made this structure. NEP89 quenched the two films, and PET-MAD relaxed them, and then, with every mass set to 25 u, melted the middle of the stack at 5000 K, held it at 3200 K for 4.5 ps, cooled it to 1400 K in 9 ps and then to 100 K, and relaxed it. r²SCAN at 500 eV (PAW, Γ point, dipole correction) then relaxed it for up to 12 steps, towards 0.12 eV/Å. Atoms tagged 0 stayed where the potentials put them, and those tagged 2 moved as one body. The undoped stacks' and crystalline oxides' values were calculated beforehand in the DFT code, with the same PAW files. A threshold shift is the vacuum step of a blank, which is the same stack with a layer of HfO₂, less this stack's.", "check_against_measurements": "This method missed its check: for six elements, differences between mean shifts were 0.32 V off, where 0.25 was allowed and predicting no change gives 0.44. That supports a large change's direction, and not its size. The other quantities are unchecked. No measured shift was compared for Li. No measured shift was compared for Na.", "limits": "There is no silicon channel, gate metal or fixed charge, and the layer was put at the interface by hand. The potentials have no explicit long-range electrostatics. PET-MAD's energies favour large dipoles more than r²SCAN's do, so it probably exaggerates differences between layers. The slab's free faces can set its gap. The melt's height is fixed by an assumed volume for each oxide, which the added thickness mostly repeats.", "note": "This is one small glass. Its step scatters from glass to glass by 0.6 to 1.2 V, depending on the layer, so only the mean of many is a prediction. A state's shares are as the DFT code divides it among the atoms, and another division would give other shares.", "zero_of_the_shifts": "The blank only adds HfO₂ to HfO₂, which should shift nothing, yet its vacuum step lies 0.26 ± 0.05 V from that of the stack with no layer, for an unknown cause. So the zero of these shifts is unsure by about that much, and those from the blank were mostly more negative than the measured ones.", "threshold_shift_of_all_cells_V": {"mean": -1.028, "standard_error": 0.078, "cells": 127, "mean_from_the_stack_with_no_layer": -0.762}, "r2SCAN": {"vacuum_step_hafnia_less_silica_eV": -2.244, "slab_gap_eV": 3.06, "highest_filled_state_shares": {"O": 0.93, "Si": 0.04, "Hf": 0.0, "Li": 0.03, "Na": 0.0}, "lowest_empty_state_shares": {"O": 0.4, "Si": 0.0, "Hf": 0.6, "Li": 0.0, "Na": 0.0}, "threshold_shift_V": 1.099, "largest_force_left_eV_per_angstrom": 0.134, "dopants": {"Li": {"effective_coordination_number": 3.18, "oxygen_bond_angstrom": 1.955, "share_of_its_oxygens_on_Si": 0.59, "share_of_its_oxygens_on_Hf": 0.76}, "Na": {"effective_coordination_number": 4.74, "oxygen_bond_angstrom": 2.525, "share_of_its_oxygens_on_Si": 0.9, "share_of_its_oxygens_on_Hf": 0.5}}, "Si_O_Si_bridges": 38, "oxygens_on_one_Si": 20, "O_O_bonds": 0}, "structure_from_the_learned_potentials": {"cell_angstrom": [10.5, 10.5, 28.0], "elements": "O O O O O O O O O Si O O Si Si O Si Si Si O O O O O O O Si O O O O O Si O O O O O O O O O O Si Si Si O Si O O O Si O O O Si Si O O Si Si Si O Si O Si Si O O Si O Si Si O Hf O O Hf Hf Hf O O Hf Hf O O O O Hf O O O O Hf Hf Hf Hf Hf O O O O Hf Hf O O O Hf O Hf O O O Hf Hf O O Hf O O Hf O Hf O O O Hf Hf O O O O O O Hf O O O O O O O O O O O Li Na Li O O Na Li Li O Li Li", "tags": "011011101101010001010010001001110010000111001101111111010001000001001111211122121221111211221111112221122222122211212222221212211111221222121111111111111111", "positions_angstrom": [[2.528, 2.356, 7.94], [2.659, 7.715, 11.172], [9.881, 0.2, 10.908], [9.384, 2.866, 5.668], [1.336, 0.958, 12.617], [9.75, 2.481, 12.095], [3.993, 5.396, 15.847], [5.701, 1.542, 8.326], [5.32, 2.144, 11.052], [2.493, 8.458, 9.796], [9.777, 0.232, 5.937], [8.469, 0.57, 13.802], [1.121, 2.605, 8.714], [9.96, 5.935, 13.765], [4.651, 5.591, 5.398], [5.046, 5.304, 8.552], [5.757, 1.38, 6.713], [10.227, 9.519, 9.812], [10.267, 6.33, 7.753], [7.649, 2.454, 9.92], [6.161, 8.542, 8.055], [0.676, 4.146, 8.558], [5.747, 7.323, 13.105], [8.3, 8.687, 6.386], [2.06, 7.514, 8.538], [2.782, 2.344, 6.322], [2.01, 3.368, 13.711], [6.246, 7.569, 5.612], [6.214, 5.723, 7.52], [1.52, 4.608, 16.546], [1.333, 9.621, 9.744], [9.258, 6.654, 10.98], [2.756, 3.814, 5.634], [6.211, 10.37, 6.238], [6.038, 8.577, 10.725], [10.495, 1.789, 7.873], [9.468, 9.701, 8.392], [2.093, 6.323, 6.229], [4.251, 1.66, 6.1], [3.912, 9.109, 9.286], [1.166, 2.147, 10.247], [9.749, 8.07, 10.384], [6.706, 8.83, 6.558], [8.045, 3.649, 6.254], [3.552, 9.417, 17.63], [10.348, 0.133, 18.92], [3.29, 5.213, 6.216], [7.719, 6.711, 11.44], [4.304, 9.805, 16.311], [4.845, 6.623, 9.48], [1.578, 1.841, 14.039], [5.494, 4.028, 9.386], [9.521, 4.433, 14.063], [10.222, 6.212, 12.175], [1.117, 7.121, 7.267], [5.704, 2.906, 12.481], [1.428, 1.684, 5.673], [7.371, 4.934, 5.426], [9.78, 4.975, 8.519], [0.319, 1.484, 11.454], [6.162, 5.963, 5.915], [6.855, 2.518, 6.278], [9.676, 9.382, 6.821], [8.59, 4.231, 7.694], [10.389, 1.69, 6.241], [5.258, 8.231, 9.356], [3.717, 4.89, 7.747], [0.492, 8.458, 6.576], [6.763, 7.894, 12.0], [9.247, 5.36, 9.983], [6.096, 2.498, 9.63], [7.341, 9.959, 13.969], [3.516, 9.143, 22.602], [2.24, 5.034, 14.74], [0.096, 5.341, 18.984], [8.469, 5.319, 16.777], [1.767, 2.743, 22.172], [1.767, 7.992, 22.17], [8.896, 2.537, 14.092], [7.018, 6.702, 22.538], [1.907, 9.582, 17.579], [3.516, 5.328, 21.071], [5.267, 7.991, 22.17], [0.826, 6.379, 14.48], [6.623, 4.202, 14.901], [7.3, 2.676, 12.714], [6.857, 6.014, 18.854], [0.02, 0.078, 21.071], [8.8, 6.969, 14.218], [0.147, 1.8, 14.756], [0.014, 3.893, 22.595], [5.265, 9.458, 20.782], [1.692, 1.007, 18.489], [5.248, 2.144, 18.493], [7.938, 7.396, 15.884], [8.63, 1.457, 18.383], [5.335, 5.613, 14.131], [8.442, 2.217, 16.386], [0.018, 6.704, 22.538], [3.518, 1.453, 22.544], [1.767, 4.207, 20.78], [4.645, 0.923, 15.064], [4.852, 5.941, 17.571], [8.769, 9.462, 20.778], [1.769, 1.48, 20.59], [8.77, 6.733, 20.584], [8.767, 2.741, 22.165], [0.018, 9.145, 22.596], [7.192, 3.756, 16.68], [7.014, 3.892, 22.591], [5.263, 1.479, 20.584], [7.018, 1.452, 22.535], [8.826, 6.199, 18.509], [1.678, 4.12, 18.327], [5.267, 6.73, 20.586], [7.71, 9.022, 12.665], [5.265, 2.742, 22.165], [8.766, 4.21, 20.777], [8.772, 1.482, 20.582], [0.016, 5.327, 21.07], [1.769, 6.729, 20.587], [7.017, 0.075, 21.069], [7.295, 2.898, 18.692], [3.517, 3.894, 22.598], [7.626, 9.24, 15.395], [7.016, 5.327, 21.07], [3.517, 0.076, 21.076], [0.395, 2.507, 18.247], [3.113, 2.561, 18.379], [2.651, 1.055, 14.946], [5.374, 4.048, 17.732], [3.749, 0.113, 18.849], [1.77, 9.456, 20.778], [8.768, 7.994, 22.166], [3.464, 5.98, 13.467], [3.516, 6.702, 22.542], [0.017, 1.452, 22.542], [5.264, 4.208, 20.776], [5.797, 10.348, 13.881], [7.017, 9.143, 22.595], [3.28, 5.424, 18.874], [6.104, 6.708, 16.063], [5.616, 1.749, 16.625], [7.095, 0.312, 18.9], [9.099, 7.854, 17.52], [8.394, 3.609, 11.17], [10.275, 9.662, 13.394], [5.588, 8.161, 19.328], [5.426, 4.513, 12.416], [4.79, 2.349, 13.685], [3.502, 5.442, 11.26], [2.456, 7.183, 18.942], [8.05, 1.322, 11.402], [4.054, 7.948, 18.168], [3.631, 7.703, 12.701], [0.035, 9.087, 17.778]]}, "structure_after_r2SCAN": {"cell_angstrom": [10.5, 10.5, 28.0], "elements": "O O O O O O O O O Si O O Si Si O Si Si Si O O O O O O O Si O O O O O Si O O O O O O O O O O Si Si Si O Si O O O Si O O O Si Si O O Si Si Si O Si O Si Si O O Si O Si Si O Hf O O Hf Hf Hf O O Hf Hf O O O O Hf O O O O Hf Hf Hf Hf Hf O O O O Hf Hf O O O Hf O Hf O O O Hf Hf O O Hf O O Hf O Hf O O O Hf Hf O O O O O O Hf O O O O O O O O O O O Li Na Li O O Na Li Li O Li Li", "tags": "011011101101010001010010001001110010000111001101111111010001000001001111211122121221111211221111112221122222122211212222221212211111221222121111111111111111", "positions_angstrom": [[2.528, 2.356, 7.94], [2.597, 7.795, 11.142], [9.838, 0.178, 10.935], [9.384, 2.866, 5.668], [1.286, 1.016, 12.598], [9.641, 2.45, 12.115], [3.544, 5.511, 15.843], [5.701, 1.542, 8.326], [5.349, 2.15, 11.062], [2.458, 8.512, 9.752], [9.777, 0.232, 5.937], [8.012, 0.669, 13.561], [1.121, 2.605, 8.714], [9.549, 5.92, 13.855], [4.651, 5.591, 5.398], [5.046, 5.304, 8.552], [5.757, 1.38, 6.713], [10.182, 9.509, 9.824], [10.267, 6.33, 7.753], [7.655, 2.437, 9.933], [6.161, 8.542, 8.055], [0.676, 4.146, 8.558], [5.474, 7.255, 12.94], [8.3, 8.687, 6.386], [2.06, 7.514, 8.538], [2.782, 2.344, 6.322], [1.794, 3.391, 13.894], [6.246, 7.569, 5.612], [6.214, 5.723, 7.52], [1.136, 4.712, 16.59], [1.281, 9.646, 9.708], [9.102, 6.661, 10.964], [2.756, 3.814, 5.634], [6.211, 10.37, 6.238], [5.928, 8.661, 10.704], [10.495, 1.789, 7.873], [9.468, 9.701, 8.392], [2.093, 6.323, 6.229], [4.251, 1.66, 6.1], [3.867, 9.147, 9.209], [1.1, 2.166, 10.255], [9.691, 8.067, 10.422], [6.706, 8.83, 6.558], [8.045, 3.649, 6.254], [3.112, 9.406, 17.646], [9.916, 0.127, 18.918], [3.29, 5.213, 6.216], [7.519, 6.699, 11.257], [3.987, 9.779, 16.405], [4.815, 6.643, 9.459], [1.417, 1.824, 14.062], [5.513, 4.035, 9.392], [9.518, 4.353, 14.193], [9.885, 6.218, 12.287], [1.117, 7.121, 7.267], [5.598, 2.946, 12.5], [1.428, 1.684, 5.673], [7.371, 4.934, 5.426], [9.78, 4.975, 8.519], [0.238, 1.496, 11.446], [6.162, 5.963, 5.915], [6.855, 2.518, 6.278], [9.676, 9.382, 6.821], [8.59, 4.231, 7.694], [10.389, 1.69, 6.241], [5.205, 8.257, 9.318], [3.717, 4.89, 7.747], [0.492, 8.458, 6.576], [6.585, 7.842, 11.931], [9.255, 5.364, 9.989], [6.106, 2.499, 9.626], [7.188, 9.857, 13.95], [3.076, 9.159, 22.602], [1.773, 5.173, 14.761], [-0.334, 5.316, 18.995], [7.991, 5.303, 16.768], [1.327, 2.758, 22.172], [1.328, 8.008, 22.17], [8.752, 2.505, 14.093], [6.579, 6.718, 22.539], [1.478, 9.619, 17.504], [3.076, 5.344, 21.072], [4.827, 8.007, 22.171], [0.309, 6.573, 14.632], [6.043, 4.308, 14.984], [7.215, 3.073, 12.733], [6.421, 5.924, 18.909], [-0.419, 0.094, 21.071], [8.131, 6.59, 14.216], [-0.058, 1.602, 14.702], [-0.425, 3.909, 22.596], [4.826, 9.474, 20.783], [1.259, 1.002, 18.466], [4.818, 2.168, 18.489], [7.552, 7.354, 15.898], [8.209, 1.44, 18.375], [4.885, 5.683, 14.089], [8.085, 2.209, 16.299], [-0.422, 6.72, 22.538], [3.078, 1.469, 22.545], [1.328, 4.223, 20.78], [4.473, 0.788, 15.075], [4.429, 5.949, 17.561], [8.33, 9.478, 20.779], [1.329, 1.496, 20.59], [8.33, 6.749, 20.584], [8.327, 2.756, 22.165], [-0.422, 9.161, 22.596], [6.749, 3.689, 16.633], [6.574, 3.907, 22.592], [4.824, 1.495, 20.584], [6.578, 1.468, 22.536], [8.375, 6.129, 18.517], [1.258, 4.119, 18.338], [4.827, 6.746, 20.587], [7.58, 8.872, 12.692], [4.826, 2.757, 22.166], [8.327, 4.226, 20.777], [8.333, 1.498, 20.583], [-0.423, 5.343, 21.07], [1.33, 6.745, 20.587], [6.578, 0.091, 21.07], [6.891, 2.895, 18.654], [3.077, 3.91, 22.598], [7.842, 9.216, 15.293], [6.576, 5.343, 21.07], [3.077, 0.092, 21.076], [-0.024, 2.499, 18.208], [2.689, 2.543, 18.378], [2.505, 1.039, 14.942], [4.93, 4.036, 17.699], [3.284, 0.087, 18.876], [1.33, 9.472, 20.778], [8.329, 8.01, 22.167], [3.012, 6.12, 13.478], [3.077, 6.718, 22.542], [-0.422, 1.468, 22.542], [4.825, 4.224, 20.776], [5.609, 9.972, 14.106], [6.578, 9.159, 22.596], [2.86, 5.408, 18.886], [5.676, 6.915, 16.161], [5.297, 1.735, 16.648], [6.676, 0.311, 18.903], [8.661, 7.794, 17.577], [8.354, 3.639, 11.156], [10.055, 9.71, 13.366], [5.095, 8.197, 19.328], [4.924, 4.441, 12.505], [4.887, 2.079, 13.657], [3.239, 5.559, 11.225], [1.968, 7.116, 18.903], [7.915, 1.352, 11.481], [3.546, 7.928, 18.207], [3.472, 7.825, 12.686], [-0.428, 9.094, 17.694]]}, "run_times": ["melt and quench of 2 cells with the learned potential PET-MAD, 64 runs (156 atoms): 2,222 to 4,991 s each on 4 vCPUs (AMD EPYC, Intel Xeon).", "r²SCAN relaxation, 127 runs (156 atoms): 95 to 758 s each on 16 vCPUs (AMD EPYC, Intel Xeon).", "HSE06 single point, 4 runs (156 atoms): 324 to 595 s each on 16 vCPUs (AMD EPYC, Intel Xeon)."]}